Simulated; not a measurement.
{"formula": "GaTeCl", "space_group": "Pnnm", "property": "point defect", "of": {"defect": "interstitial Cl"}, "method": {"name": "DD-RSH-CAM supercell at one k-point, with the atoms held where r²SCAN+rVV10 left them after a search in PBEsol, and corrected for its size", "program": "VASP 6.6.1, with our DFT code for the band gap and the permittivities, and pydefect 0.10.1 for the correction"}, "notes": ["Charges from +1 to −1 were calculated, in a supercell of 48 atoms whose images lie 10.0 Å apart. There, at one mean-value k-point, away from Γ, VASP relaxed nine defect structures with PBEsol, and then, with r²SCAN+rVV10, the best at each charge that the defect held. A relaxation stops, often at its first step in the second functional, once it is predicted to gain under 4 meV more in the first or 8 meV in the second, and that gain is counted. One that runs out of steps may have up to 50 meV left. The size correction (after Kumagai and Oba) uses a static permittivity of 5.5 to 11.6 by axis.", "VASP then ran DD-RSH-CAM on four of the defect's structures and on the perfect cell, with the atoms held. Those are the states that were stable in r²SCAN or might become so, and the hybrid hasn't tested any other charge. The valence-band top is the perfect cell's highest level, moved by r²SCAN's step from its k-point to the true top, and the gap of 3.6 eV is DD-RSH-CAM's by our DFT code. These values leave out spin–orbit coupling, which narrows the ground state's gap by 0.16 eV. DD-RSH-CAM's share of exact exchange falls from 100% at short range to 18% at long range, which is the inverse of the crystal's electronic permittivity, and is half way between at 0.4 Å.", "Only its likeliest places were calculated, so a lower one may have been missed. Only the nearest neighbours are listed, so longer bonds may be left out.", "The remaining notes are on the crystal's structure and ground state.", "The gap in r²SCAN+rVV10 is typically 20 to 30% too narrow, by our tests.", "With spin–orbit coupling a gap in r²SCAN+rVV10 is usually too narrow, so it needn't be nearer the real one than the gap without."], "caution": "The crystal's structure or ground state is in some doubt; see the notes after the results.", "structure": {"cell": {"a": 5.847, "b": 14.401, "c": 4.086}, "sites": [["Ga", "4g", 0.0168, 0.1875, 0], ["Te", "4g", 0.2417, 0.3455, 0], ["Cl", "4g", 0.2622, 0.0727, 0]], "relaxed_in": "r²SCAN+rVV10", "starting_structure": "a measured one from the Crystallography Open Database"}, "values": {"host_band_gap_eV": 3.6, "stable_charges": [1, -1], "transition_levels": [{"charges": "+1/-1", "above_valence_band_eV": 1.61, "below_conduction_band_eV": 1.99}]}, "ground_state": {"method": "r²SCAN+rVV10", "program": "our DFT code", "energy_above_hull_meV_per_atom": 0, "magnetic_order": "none"}, "notes_on_the_results": {"notes": ["As the Fermi level rises through the gap, the defect's charge goes from +1 to −1. (+1/−1) lies 1.61 eV above the valence-band top and 1.99 eV below the conduction-band bottom. It takes more than one electron at once (negative U), and there the charge 0 lies 0.71 eV higher.", "Counting from the valence-band top, the study from r²SCAN+rVV10's energies, in HSE06's gap of 3.0 eV, has (+1/−1) at 1.18 eV. That puts (+1/−1) 1.85 eV below HSE06's conduction-band bottom.", "At a charge of −1, it has 2 Ga at 2.43 to 2.51 Å, and 2 Cl atoms have moved 0.9 to 1.1 Å away from it. At a charge of +1, it has 1 Te at 2.32 Å, and one Ga atom has moved 1.5 Å away from it.", "The remaining notes are on the crystal's structure and ground state.", "Learned potentials relaxed some other structures of this formula and put them higher, and DFT didn't calculate them, so one may still be lower."], "on_the_method": {"known_error": "This sort of defect wasn't checked systematically, but donors' levels deeper than 0.1 eV were 0.4 eV from measured ones on average, and anion vacancies' 0.2 eV."}}, "run_times": {"this_property": ["Our DFT code, r²SCAN DFPT permittivity and Born charges with their ground state (12 atoms, 48 k-points, 210-point k-mesh for the density and further k-points of its own for the field's response): 1.7 min on 16 vCPUs (AMD EPYC).", "Our DFT code, RPA@r²SCAN dielectric matrix at one q-point with its ground state (12 atoms, 4 k-points, 1,435 empty bands, 150 eV screening cutoff): 42 s on 16 vCPUs (AMD EPYC).", "Our DFT code, DD-RSH-CAM single point (12 atoms, 24 k-points): 57 s on 16 vCPUs (AMD EPYC).", "Our DFT code, DD-RSH-CAM's screened stand-in single point with band energies (12 atoms, 24 k-points, bands at 2 k-points): 95 s on 16 vCPUs (AMD EPYC).", "Our DFT code, r²SCAN single point, 2 runs (12 atoms): 10 s (24 k-points) and 18 s (112 k-points) on 4 vCPUs (AMD EPYC).", "Our DFT code, r²SCAN single point with band energies (12 atoms, 24 k-points, bands at 58 k-points): 9 s on 16 vCPUs (AMD EPYC).", "Our DFT code, r²SCAN single point with band energies, 2 runs (12 atoms, 24 k-points): 8 s (bands at 7 k-points) and 17 s (bands at 27 k-points) on 4 vCPUs (AMD EPYC).", "Our DFT code, HSE06 single point with band energies (12 atoms, 24 k-points, bands at 2 k-points): 72 s on 16 vCPUs (AMD EPYC).", "Our DFT code, r²SCAN single point with band energies (12 atoms, 64 k-points, bands at 4 k-points): 17 s on 4 vCPUs (Intel Xeon).", "Our DFT code, r²SCAN DFPT Γ-point phonons, permittivity and Born charges with their ground state (12 atoms, 48 k-points, 210-point k-mesh for the density and further k-points of its own for the field's response): 1.7 min on 16 vCPUs (AMD EPYC).", "pydefect, finite-size charge corrections, 20 runs: 2 to 5 s each on 4 vCPUs (AMD EPYC), summing to 56 s.", "Its runs, timed or not, include those on the perfect crystal, and the semilocal search for the defect's structures."]}}